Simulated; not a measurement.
{"formula": "TlAsSe2", "space_group": "P2_1/c", "property": "relaxed structure and ground state", "method": {"name": "AM05", "program": "VASP 6.6.1", "in_general": "The crystal is relaxed with density functional theory in VASP, a plane-wave PAW code, using AM05, a GGA functional, with spin. DFT starts from a learned potential's guess (PET-MAD or PET-OMat) where that lies near the starting structure, and from the starting structure too where the guess goes far. A few collinear magnetic orders are tried wherever a moment survives, and the relaxation keeps the starting symmetry unless such an order lowers it. All this is at 0 K, for perfectly ordered crystals, without zero-point energy, spin–orbit coupling, a Hubbard U or long-range dispersion forces. VASP gives the energies, forces and stresses, and our own optimiser moves the atoms and the cell, with the stress corrected for the finite cutoff.", "caveats": ["Spin–orbit coupling, which is left out, may narrow this gap. In our tests on 202 insulators with thallium, pooled over methods from PBE and r²SCAN to hybrids and G₀W₀, it took 0.15 eV off the gap in the median, and up to 1.0."]}, "structure": {"cell": {"a": 6.295, "b": 23.885, "c": 12.54, "beta": 109.83}, "sites": [["Tl", "4e", 0.0558, 0.177, 0.2688], ["Tl", "4e", 0.1243, 0.5681, 0.614], ["Tl", "4e", 0.1562, 0.0784, 0.6213], ["Tl", "4e", 0.3269, 0.1739, 0.9992], ["As", "4e", 0.2171, 0.7069, 0.0023], ["As", "4e", 0.3618, 0.6917, 0.7456], ["As", "4e", 0.4222, 0.5503, 0.362], ["As", "4e", 0.4197, 0.0533, 0.3899], ["Se", "4e", -0.0064, 0.6916, 0.7625], ["Se", "4e", 0.1576, 0.695, 0.4909], ["Se", "4e", 0.2061, 0.0586, 0.1566], ["Se", "4e", 0.23, 0.5593, 0.1496], ["Se", "4e", 0.3632, 0.0473, 0.8769], ["Se", "4e", 0.3491, 0.5455, 0.8901], ["Se", "4e", 0.4348, 0.1941, 0.5412], ["Se", "4e", 0.4338, 0.7106, 0.2208]], "relaxed_in": "AM05", "starting_structure": "a measured one from the Crystallography Open Database", "before_relaxation": {"space_group": "P2_1/c", "cell": {"a": 6.243, "b": 23.633, "c": 12.356, "beta": 106.66}, "sites": [["Tl", "4e", 0.0498, 0.1782, 0.2779], ["Tl", "4e", 0.1452, 0.5642, 0.6038], ["Tl", "4e", 0.152, 0.0743, 0.6166], ["Tl", "4e", 0.3366, 0.1716, 0.9951], ["As", "4e", 0.2152, 0.7027, 0.0051], ["As", "4e", 0.3765, 0.6894, 0.7474], ["As", "4e", 0.4101, 0.554, 0.3598], ["As", "4e", 0.4202, 0.0562, 0.3914], ["Se", "4e", 0.0105, 0.6903, 0.7627], ["Se", "4e", 0.1473, 0.6957, 0.4812], ["Se", "4e", 0.2256, 0.065, 0.1639], ["Se", "4e", 0.2292, 0.5674, 0.1479], ["Se", "4e", 0.3398, 0.0442, 0.8714], ["Se", "4e", 0.345, 0.5416, 0.885], ["Se", "4e", 0.4364, 0.1938, 0.5487], ["Se", "4e", 0.4432, 0.7148, 0.2196]]}}, "values": {"volume_Å3_per_atom": 27.71, "density_g_per_cm3": 6.55, "formation_energy_eV_per_atom": -0.221, "band_gap_eV": 1.0, "least_direct_gap_eV": 1.06, "magnetic_order": "none"}, "measured": ["Measured at an unlisted temperature: a = 6.243 Å, b = 23.633 Å, c = 12.356 Å and β = 106.66° (Wacker and Kutoglu, Zeitschrift für Kristallographie - New Crystal Structures, 2003; COD 8100311). The relaxed volume is 1.6% larger. In the measured cell, the relaxed fractional coordinates put every atom within 0.23 Å of its measured place."], "notes_on_the_results": {"notes": ["Relaxed TlAsSe₂: space group P2_1/c, 64 atoms in the primitive cell, 27.71 Å³ per atom, 6.55 g/cm³", "Neighbours: Tl1 and Tl3 have 7 Se at 3.10 to 3.66 Å. Tl2 has 6 Se at 3.09 to 3.44 Å, 1 As at 3.46 Å and 1 Tl at 3.70 Å [1 more Se at 3.73 Å]. Tl4 has 7 Se at 3.14 to 3.61 Å, 1 As at 3.52 Å and 1 Tl at 3.70 Å [1 more As at 4.05 Å]. As1 has 3 Se (1 at 2.37, 1 at 2.45 and 1 at 2.61 Å) [AsSe₃ trigonal pyramid]. As2 and As3 have 3 Se at 2.38 to 2.54 Å and 1 Tl at 3.46 to 3.52 Å. As4 has 4 Se at 2.40 to 2.78 Å. Se1 has 1 As at 2.40 Å and 3 Tl (1 at 3.17, 1 at 3.24 and 1 at 3.35 Å). Se2 and Se5 have 1 As at 2.37 to 2.38 Å and 4 Tl at 3.10 to 3.44 Å. Se3 has 2 As at 2.44 and 2.78 Å (88° apart) and 4 Tl at 3.09 to 3.61 Å. Se4, Se6, Se7 and Se8 have 2 As at 2.40 to 2.65 Å (92 to 97° apart) and 3 Tl at 3.23 to 3.66 Å.", "DFT ends in this structure both from the starting structure and from a learned potential's guess.", "Formation energy: −0.221 eV per atom, from hcp Tl (space group P6_3/mmc), grey As (space group R-3m) and trigonal Se (space group P3_121).", "Magnetism: no moments survive from a start with parallel spins.", "Band gap (AM05): 1.00 eV, indirect, from a point near k = (0.42, 0.02, −0.29) to the zone-boundary point k = (0.5, 0, 0). At their nearest, the two edges' k-points lie 0.20 Å⁻¹ apart. The least direct gap is 1.06 eV, at a point near k = (0.49, 0.17, −0.19). Spin–orbit coupling, which is left out, may narrow this gap. In our tests on 202 insulators with thallium, pooled over methods from PBE and r²SCAN to hybrids and G₀W₀, it took 0.15 eV off the gap in the median, and up to 1.0. Here k is in the reciprocal axes of the conventional cell."]}, "run_times": {"this_calculation": ["The learned potential PET-MAD, first guess at the structure, which DFT may not use (64 atoms): 17 s on 4 vCPUs (Intel Xeon).", "VASP, AM05 single point, 2 runs (64 atoms, 6 k-points, spin-polarised, light settings): 18 min to 6.8 h each on 32 vCPUs (AMD EPYC).", "The learned potential PET-OMat, finite-difference Hessian to precondition DFT's relaxation, 3 runs (64 atoms): 25 to 28 s each on 4 vCPUs (AMD EPYC), summing to 81 s.", "VASP, AM05 relaxation, 3 runs (64 atoms): from 69 min (6 k-points, 7 steps) to 2.7 h (6 k-points, 10 steps) on 32 vCPUs, summing to 5.8 h.", "VASP, AM05 single point with band energies (64 atoms, 8 k-points, bands at 176 k-points): 6.2 h on 32 vCPUs (Intel Xeon).", "Together these used 613 vCPU-hours."]}}